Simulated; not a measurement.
{"formula": "CsSmHgTe3", "space_group": "Cmcm", "property": "band gap", "method": {"name": "HSE06, without phonons or spin–orbit coupling, but for the values that name the coupling", "program": "our DFT code", "known_error": "In our tests on six semiconductors with 4f electrons in the core, HSE06's gap was narrower than the measured one, mostly an edge of absorption, by 0.35 eV on average and by up to 0.6."}, "notes": ["Real 4f levels can lie within the gap, and absorb light below it.", "The remaining notes are on the crystal's structure and ground state.", "Sm is calculated as trivalent, with its 4f electrons held in the core, so their moment and levels are left out. Its PAW file is pslibrary's, regenerated with an added f projector that was set by agreement with VASP.", "Sm's empty 4f level may really lie below the conduction band, and narrow the gap.", "The ground state's values with spin–orbit coupling are our DFT code's without it, plus the changes that VASP finds in r²SCAN, since our DFT code can't add it with our PAW files that hold 4f electrons in the core."], "caution": "The crystal's structure or ground state is in some doubt; see the notes after the results.", "structure": {"cell": {"a": 4.526, "b": 16.688, "c": 11.852}, "sites": [["Cs", "4c", 0, 0.2502, 0.25], ["Sm", "4a", 0, 0, 0], ["Hg", "4c", 0, 0.5438, 0.25], ["Te", "4c", 0, 0.9343, 0.25], ["Te", "8f", 0, 0.372, 0.5463]], "relaxed_in": "r²SCAN+rVV10", "starting_structure": "a calculated one from the Open Quantum Materials Database"}, "values": {"band_gap_eV": 1.71, "gap_type": "direct", "valence_top_at": "Γ", "conduction_bottom_at": "Γ", "least_direct_gap_eV": 1.71, "band_gap_with_spin_orbit_eV": 1.48, "least_direct_gap_with_spin_orbit_eV": 1.48}, "ground_state": {"method": "r²SCAN+rVV10", "program": "our DFT code", "energy_above_hull_meV_per_atom": 0, "band_gap_eV": 1.29, "band_gap_with_spin_orbit_eV": 1.06, "magnetic_order_without_4f_moments": "none"}, "notes_on_the_results": {"notes": ["The gap with spin–orbit coupling is HSE06's, less the 0.23 eV that the coupling takes from the gap in VASP's r²SCAN on this structure. That is only an estimate, and may be too wide, since VASP's band edges weren't searched for. The least direct gap with it is estimated in the same way. The coupling can't be added in our DFT code, since our PAW files with 4f electrons in the core are only scalar-relativistic.", "The remaining notes are on the crystal's structure and ground state.", "The ground state's band edges weren't searched for again with spin–orbit coupling, so its gap with that may be too wide."]}, "run_times": {"this_property": ["Our DFT code, HSE06 single point with band energies (12 atoms, 48 k-points, bands at 1 k-point): 1.9 min on 32 vCPUs (Intel Xeon)."]}}